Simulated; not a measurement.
{"formula": "LiBiCdF6", "space_group": "P-31c", "property": "relaxed structure and formation energy", "method": {"name": "r²SCAN", "program": "dft", "known_error": "On oxides and halides in our tests, it missed measured formation enthalpies by 0.07 eV per atom and volumes by 1% on average. Its competing phases and elements may have used any of our builds. Put on one zero, their energies agreed within 0.13 meV per atom in nine of ten, but about one magnetic run in fifty ended in another state."}, "notes": ["A learned potential took the relaxation's first steps, and DFT finished it. No distortion of lower symmetry was looked for, except any that an order of spins or orbitals brings, so the crystal may be unstable against one.", "The values with spin–orbit coupling rest on a further run, with no atom moved. All the others leave it out. In our tests on four compounds of Pb, formation energies lay 0.12 eV per atom below measured enthalpies on average without the coupling, and 0.03 below with it.", "The hull is built from a list of measured and predicted phases of these elements, in the same method. Most of those were relaxed by a learned potential and then loosely by DFT, which in a few left the potential's cell as it was.", "Without spin–orbit coupling, which lowers free atoms of Tl, Pb, Bi and Po, the cohesive energy is too high.", "The formation energy is relative to bcc Li, rhombohedral Bi, hcp Cd and F₂ molecules.", "Our list of phases has no other structure of this formula, so none was compared.", "Without spin–orbit coupling, the gap in r²SCAN of a compound of Pb, Bi or Po can be far wider than the real one, as it is in PbTe and Bi₂Te₃.", "With spin–orbit coupling a gap in r²SCAN is usually too narrow, so it needn't be nearer the real one than the gap without."], "structure": {"cell": {"a": 5.427, "c": 9.961}, "sites": [["Li", "2c", "1/3", "2/3", 0.25], ["Bi", "2b", 0, 0, 0], ["Cd", "2d", "2/3", "1/3", 0.25], ["F", "12i", 0.0255, 0.3533, 0.1338]], "relaxed_in": "r²SCAN", "before_relaxation": {"source": "a calculated one from the Alexandria database", "space_group": "P-31c", "cell": {"a": 5.53, "c": 10.05}, "sites": [["Li", "2c", "1/3", "2/3", 0.25], ["Bi", "2b", 0, 0, 0], ["Cd", "2d", "2/3", "1/3", 0.25], ["F", "12i", 0.0234, 0.3494, 0.133]]}}, "values": {"formation_energy_eV_per_atom": -2.64, "energy_above_hull_meV_per_atom": 58, "cohesive_energy_eV_per_atom": 3.77, "band_gap_eV": 4.63, "gap_is_direct": false, "least_direct_gap_eV": 4.98, "density_g_per_cm3": 5.78, "volume_Å3_per_atom": 14.11, "magnetic_order": "none", "formation_energy_with_spin_orbit_eV_per_atom": -2.572, "band_gap_with_spin_orbit_eV": 4.08, "least_direct_gap_with_spin_orbit_eV": 4.27, "dimensions_of_bonding": 3, "is_polar": false, "nearest_neighbours_Å": {"Li–F": 2.04, "Cd–F": 2.22, "Bi–F": 2.28}, "neighbours": {"Li": "6 F at 2.04 Å [LiF₆ octahedron]", "Bi": "6 F at 2.28 Å [BiF₆ octahedron]", "Cd": "6 F at 2.22 Å [CdF₆ octahedron, angles 81 to 95°]", "F": "1 Li at 2.04 Å, 1 Cd at 2.22 Å and 1 Bi at 2.28 Å"}, "shortest_distances_of_other_pairs_Å": {"Li–Cd": 3.13}, "lowest_mixture_of_other_formulas": [{"formula": "LiBiF4", "space_group": "I4_1/a", "share_of_atoms": 0.667, "formation_energy_eV_per_atom": -2.8, "structure_is_from": "the Materials Project"}, {"formula": "CdF2", "space_group": "Fm-3m", "share_of_atoms": 0.333, "formation_energy_eV_per_atom": -2.495, "structure_is_from": "the Materials Project"}], "energy_above_that_mixture_meV_per_atom": 58}, "notes_on_the_results": {"notes": ["Through its 6 F, Li shares edges with 3 Cd, and corners with 6 Bi. Through its 6 F, Bi shares corners with 6 Li and 6 Cd. Through its 6 F, Cd shares edges with 3 Li, and corners with 6 Bi.", "No moments survive from a start with parallel spins.", "The band gap is indirect, from a point near k = (0.34, 0.33, 0.46) to Γ. The least direct gap lies at Γ. Here k is in the reciprocal axes of the conventional cell."]}, "run_times": {"relaxation_and_ground_state": ["The learned potential PET-MAD, first guess at the structure, which DFT may not use (18 atoms): 11 s on 4 vCPUs (AMD EPYC).", "r²SCAN single point, 3 runs (18 atoms): from 12 s (32 k-points) to 18 s (196 k-points) on 4 vCPUs (Intel Xeon), summing to 44 s.", "r²SCAN relaxation (18 atoms, 48 k-points, 5 steps): 15 s on 4 vCPUs (Intel Xeon).", "r²SCAN single point with band energies (18 atoms, 48 k-points, bands at 52 k-points): 6 s on 16 vCPUs (AMD EPYC).", "r²SCAN single point with band energies, 2 runs (18 atoms, 48 k-points): 15 s (bands at 15 k-points) and 17 s (bands at 21 k-points) on 4 vCPUs (Intel Xeon).", "r²SCAN+SOC single point with band energies, 2 runs (18 atoms, 32 k-points): 14 s (bands at 10 k-points) and 15 s (with a search for the band edges over many further k-points) on 16 vCPUs (Intel Xeon).", "Together these used 16 vCPU-minutes."]}}